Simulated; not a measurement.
{"formula": "Ce3CdAlS7", "space_group": "P6_3", "property": "band gap", "method": {"name": "HSE06, without phonons or spin–orbit coupling", "program": "dft", "known_error": "We have no test on such magnets, and in our tests on 44 magnetic insulators of 3d metals HSE06 missed the measured gap by 0.7 eV on average."}, "notes": ["The least direct gap is taken within one spin.", "HSE06's band edges were sought on its k-mesh, at points where the ground state's bands lie at or near their edges, and where its own levels pointed to a narrower gap. So a place that symmetry doesn't fix is usually taken from those bands, and is only rough.", "Coordinates of k are in the reciprocal axes of the conventional cell.", "The remaining notes are on the crystal's structure and ground state.", "r²SCAN leaves the 4f electron of trivalent Ce at the Fermi level, which can make an insulator a metal. A partly filled 4f shell has several states in r²SCAN, and a calculation can end in one that is up to 0.1 eV per atom above the lowest.", "r²SCAN can choose the wrong magnetic order, or give one to a crystal that really has none."], "caution": "The crystal's structure or ground state is in some doubt; see the notes after the results.", "structure": {"cell": {"a": 10.148, "c": 6.204}, "sites": [["Ce", "6c", 0.142, 0.3783, 0], ["Cd", "2a", 0, 0, 0.2911], ["Al", "2b", "1/3", "2/3", 0.421], ["S", "2b", "1/3", "2/3", 0.782], ["S", "6c", 0.0985, 0.2502, 0.556], ["S", "6c", 0.1018, 0.5809, 0.2712]], "relaxed_in": "r²SCAN", "starting_structure": "a calculated one from the Materials Project"}, "values": {"band_gap_eV": 3.23, "gap_type": "indirect", "valence_top_at": "near k = (0, 0, 0.15)", "conduction_bottom_at": "K", "least_direct_gap_eV": 3.38, "least_direct_gap_at": "K"}, "ground_state": {"method": "r²SCAN", "program": "dft", "energy_above_hull_meV_per_atom": 20, "band_gap_eV": 0.86, "magnetic_order": "ferromagnetic", "kind_of_order_is_decided_in_this_method": false}, "notes_on_the_results": {"notes": ["Both edges belong to the majority spin.", "The remaining notes are on the crystal's structure and ground state.", "The magnetic order is undecided, since the runs disagree on how the lowest states rank."]}, "run_times": {"this_property": ["HSE06 single point with band energies (24 atoms, 16 k-points, bands at 5 k-points, spin-polarised): 59 min on 16 vCPUs (AMD EPYC)."]}}